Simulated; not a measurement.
{"formula": "ZnSe", "space_group": "F-43m", "property": "the electronic and static permittivities, Born charges and optical vibrations at Γ", "method": {"name": "the dielectric response, starting from the crystal as relaxed in PBE0", "program": "our DFT code", "run_in": "PBE0", "by_quantity": ["birefringence: PBE0, of the electrons alone, at long wavelengths; in size", "refractive index: PBE0, of the electrons alone, at long wavelengths"], "in_general": "Perturbation theory gives the electronic permittivity and, except in most magnets, the Born charges. Where it can't take the ground state's functional, another stands in. Harmonic vibrations give the ions' part. Against measurements, r²SCAN's electronic permittivity was typically 5% off (HSE06's 2%), at worst 31% high or 66% low, and the top frequency 3%. Across 120 crystals, r²SCAN's static permittivity was typically 4% off below 20, and 21% above. Our DFT code gives the electrons' response and force constants. A repeat uses VASP. Our own scripts take slopes where runs give only forces or Berry phases, impose symmetry and sum rules, find the modes, and apply Gonze and Lee's formulas.", "caveats": ["Our DFT code calculated the response to a field and the vibrations at Γ by perturbation theory in PBE0, for the relaxed crystal. The field's k-mesh was a little too coarse. So the response is corrected by two thirds of the change that r²SCAN shows from that mesh to a converged one, since HSE06's electronic permittivity changed by about that share in our tests."]}, "structure": {"cell": {"a": 5.697}, "sites": [["Zn", "4a", 0, 0, 0], ["Se", "4c", 0.25, 0.25, 0.25]], "relaxed_in": "PBE0", "starting_structure": "a measured one from the Crystallography Open Database"}, "values": {"electronic_permittivity": 6.0, "static_permittivity": 9.1, "refractive_index": 2.45, "birefringence": 0, "lowest_optical_vibration_at_Γ_in_cm⁻¹": 203, "highest_vibration_at_Γ_without_the_longitudinal_shift_in_cm⁻¹": 203, "highest_vibration_at_Γ_with_the_longitudinal_shift_in_cm⁻¹": 251}, "notes_on_the_results": {"notes": ["Our DFT code calculated the response to a field and the vibrations at Γ by perturbation theory in PBE0, for the relaxed crystal. The field's k-mesh was a little too coarse. So the response is corrected by two thirds of the change that r²SCAN shows from that mesh to a converged one, since HSE06's electronic permittivity changed by about that share in our tests. Uncorrected, its mean is 5.93.", "Electronic permittivity ε∞, with the ions held: 6.00. Well below the gap and above the vibrations, the mean gives a refractive index of 2.450.", "Born charges in e, as means over directions: Zn +2.08, Se −2.08.", "Static permittivity, with the ions free and the cell held: 9.12. The ions' part comes from the vibration at 203 cm⁻¹, whose kinetic energy is 55% Zn and 45% Se.", "Optical vibrations at Γ, without the longitudinal shift, in cm⁻¹: 203* (×3). Those marked * are infrared-active. With the field that a long polar wave brings, the highest frequency in any direction is 251 cm⁻¹."]}, "run_times": {"this_calculation": ["Our DFT code, PBE0 DFPT Γ-point phonons with their ground state (2 atoms, 7×7×7 k-mesh): 33 s on 16 vCPUs (Intel Xeon).", "Our DFT code, PBE0 single point (2 atoms, 5×5×5 k-mesh): 3 s on 16 vCPUs (Intel Xeon).", "Our DFT code, PBE0 DFPT permittivity and Born charges with their ground state, 2 runs (2 atoms): 9 s (5×5×5 k-mesh) and 30 s (7×7×7 k-mesh) on 16 vCPUs (Intel Xeon).", "Our DFT code, r²SCAN DFPT permittivity and Born charges with their ground state, 2 runs (2 atoms, 7×7×7 k-mesh): 21 s and 30 s (8×8×8 k-mesh for the field's response in a reduced basis) on 4 vCPUs (Intel Xeon).", "Together these used 23 vCPU-minutes."]}}